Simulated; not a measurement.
{"material": "amorphous Ta₄₉Zr₂₉Hf₂₂ oxide", "family": "amorphous high-κ oxides", "design": {"base": "Ta", "second": "Zr", "second_percent": 29, "third": "Hf", "third_percent": 22, "fourth": null, "fourth_percent": 0, "nitrogen": 0}, "nominal_atomic_percent": {"Hf": 6.78, "O": 69.18, "Ta": 15.1, "Zr": 8.94}, "method": "One cell of this glass, which learned potentials quenched from the melt and DFT then relaxed. One cell's values scatter about the glass's. Springs kept the hot anions from pairing. So fast a quench leaves more disorder than a real glass has, and the composition may really crystallise or unmix. VASP then calculated the cells in r²SCAN+rVV10 at one k-point, without spin. A cell counts as relaxed if no force is over 0.15 eV/Å. A learned potential proposes how the ions follow a strain or a field, and directions in which it slides are pinned. That can leave one cell's modulus a fifth too high. The moduli are Voigt's averages, an upper bound. Neighbours are counted within 1.32 times the cation's usual distance to its three nearest anions, and their means are over the cations. The mean bond length averages each kind of bond's median. The formation energy is from the elements' crystals and molecules, whose runs had their own cutoff and k-meshes, with no correction. The electrons' responses are plain r²SCAN's. The spectrum is of independent electrons on a finer mesh, with the empty bands raised by HSE06's shift. Tauc's line is fitted where α is 30,000 to 200,000 per cm, and no gap is given where it ends well below the cells' lowest transitions. The index is at 633 nm, from ε∞ in a finite field, with that spectrum's dispersion.", "check_against_measurements": {"summary": "Against measurements on dense films and bulk glasses of oxides and oxynitrides, this method's mean error, and its root-mean-square error in a change, were: density 1% low and 5% (45 cases); Young's modulus 18% low and 21% (29 cases); index 1% high and 3% (34 cases); dielectric constant κ 3% low and 37% (76 cases); Tauc gap 13% low and 23% (31 cases, and 1 with no value). Over amorphous materials of all sorts, they were 1% high and 2% for 50 bond lengths, and 1% high and 13% for 53 coordination numbers. No formation energy or thermal conductivity was compared.", "properties": {"density": {"bar": "met", "least_change_taken_as_resolved": "12%"}, "Young's modulus": {"bar": "missed, with an error in a change of 21% (23% among films), against a bar of 11% and 64% for predicting no change", "least_change_taken_as_resolved": "26%"}, "refractive index": {"bar": "missed, with an error in a change of 4.1% among films, against a bar of 3.5% and 19% for predicting no change", "least_change_taken_as_resolved": "7%"}, "dielectric constant κ": {"bar": "missed, with an error in a change of 37% (45% among films), against a bar of 15% and 90% for predicting no change", "least_change_taken_as_resolved": "57%"}, "Tauc gap": {"bar": "missed, with an error in a change of 23%, against a bar of 9% and 39% for predicting no change", "least_change_taken_as_resolved": "26%"}, "mean bond length": {"bar": "missed, with an error in a change of 2.7% among films, against a bar of 2% and 22% for predicting no change", "least_change_taken_as_resolved": "4%"}, "mean coordination number": {"bar": "missed, with an error in a change of 13% (15% among films), against a bar of 10% and 69% for predicting no change", "least_change_taken_as_resolved": "17%"}}}, "atoms_in_the_cell": {"Hf": 7, "O": 67, "Ta": 14, "Zr": 9}, "density_g_per_cm3": 7.731, "youngs_modulus_gpa": 115.368, "mean_coordination": 6.1, "mean_bond_length_angstrom": 2.049, "formation_energy_ev_per_atom": -3.361, "static_dielectric_constant": 19.523, "refractive_index": 2.168, "tauc_gap_ev": 4.738, "bulk_modulus_gpa": 114.532, "shear_modulus_gpa": 43.302, "electronic_dielectric_constant": 4.526, "hse06_gap_between_levels_at_gamma_ev": 4.87, "failures": [], "structure_from_the_learned_potential": {"cubic_cell_side_angstrom": 10.687, "positions_angstrom": {"Hf": [[0.408, 8.605, 2.209], [1.689, 7.479, 9.364], [8.532, 9.71, 4.379], [6.115, 3.116, 3.082], [2.427, 8.61, 6.484], [4.947, 7.156, 9.351], [6.302, 0.065, 2.235]], "O": [[5.696, 8.821, 8.268], [0.877, 7.407, 7.402], [9.63, 3.869, 5.383], [4.521, 3.894, 2.208], [6.801, 8.671, 4.217], [6.344, 5.519, 9.654], [4.228, 9.324, 5.984], [5.298, 5.842, 7.417], [8.16, 10.634, 2.69], [3.31, 1.501, 5.187], [3.403, 4.966, 5.274], [9.048, 6.662, 5.221], [7.069, 4.262, 1.19], [9.097, 9.491, 6.425], [3.269, 6.457, 10.296], [1.257, 4.429, 4.346], [9.35, 5.285, 2.847], [4.095, 3.1, 7.243], [9.443, 5.677, 7.879], [5.152, 6.98, 5.01], [1.649, 8.701, 0.349], [4.908, 9.219, 2.223], [6.84, 10.245, 0.231], [3.328, 7.598, 8.124], [7.673, 10.561, 8.684], [1.631, 10.067, 5.383], [7.202, 4.679, 6.109], [9.686, 8.457, 8.954], [6.477, 5.264, 3.805], [10.027, 0.157, 10.246], [0.342, 0.548, 2.619], [3.292, 0.844, 2.493], [7.197, 2.043, 6.863], [8.711, 1.852, 0.683], [2.043, 7.325, 4.98], [0.825, 6.668, 2.463], [5.354, 6.42, 0.995], [1.552, 0.792, 0.187], [3.702, 6.363, 2.769], [8.075, 3.091, 3.59], [6.808, 10.444, 6.038], [0.965, 1.974, 4.736], [7.339, 7.77, 10.169], [0.789, 5.739, 9.896], [6.005, 2.212, 9.472], [2.051, 4.703, 1.645], [5.37, 3.291, 4.996], [2.231, 1.714, 8.564], [3.802, 3.76, 10.18], [4.844, 0.678, 7.878], [7.491, 7.282, 7.275], [5.867, 1.153, 3.893], [1.644, 9.636, 8.337], [9.169, 5.64, 0.233], [1.117, 3.828, 7.371], [10.098, 8.75, 3.857], [4.475, 8.971, 10.338], [8.402, 3.652, 9.192], [4.143, 0.702, 10.337], [9.104, 0.966, 5.081], [6.223, 1.888, 1.421], [7.441, 7.193, 2.191], [0.219, 3.174, 10.601], [9.473, 8.748, 1.029], [10.491, 2.993, 2.373], [2.135, 9.42, 2.837], [10.161, 1.137, 7.808]], "Ta": [[8.602, 9.289, 10.193], [3.761, 5.042, 0.991], [8.366, 0.643, 7.073], [5.29, 5.171, 5.645], [5.565, 10.354, 9.413], [7.348, 2.858, 10.635], [8.401, 5.14, 4.424], [0.87, 0.476, 8.96], [9.826, 2.486, 4.195], [4.046, 2.319, 8.974], [2.133, 5.965, 3.782], [2.064, 0.494, 3.934], [10.602, 1.527, 1.0], [7.415, 6.201, 0.632]], "Zr": [[7.447, 5.344, 7.963], [3.17, 10.023, 1.065], [10.564, 4.317, 8.833], [5.332, 1.406, 5.902], [6.015, 8.525, 6.202], [5.569, 7.406, 2.953], [2.264, 3.302, 5.846], [0.014, 4.895, 1.377], [9.589, 7.597, 7.005]]}}, "structure_relaxed_by_dft": {"cubic_cell_side_angstrom": 10.683, "positions_angstrom": {"Hf": [[0.441, 8.534, 2.1], [1.809, 7.434, 9.319], [8.668, 9.666, 4.286], [6.093, 3.108, 3.091], [2.479, 8.627, 6.47], [5.06, 7.169, 9.244], [6.343, 0.004, 2.39]], "O": [[5.747, 8.883, 8.224], [0.851, 7.428, 7.416], [9.678, 3.829, 5.254], [4.524, 3.862, 2.18], [6.758, 8.968, 4.046], [6.363, 5.512, 9.676], [4.301, 9.253, 5.96], [5.289, 5.695, 7.446], [8.26, 0.1, 2.712], [3.278, 1.549, 5.181], [3.438, 5.044, 5.266], [8.941, 6.716, 5.176], [7.071, 4.241, 1.178], [8.662, 9.321, 6.342], [3.407, 6.437, 10.229], [1.302, 4.457, 4.33], [9.319, 5.314, 2.787], [4.021, 3.056, 7.259], [9.417, 5.608, 7.84], [5.383, 7.026, 5.021], [1.706, 8.605, 0.332], [4.867, 9.213, 2.188], [6.82, 10.228, 0.296], [3.404, 7.566, 8.042], [7.622, 10.621, 8.723], [1.661, 10.102, 5.401], [7.237, 4.685, 6.057], [9.557, 8.579, 8.851], [6.5, 5.222, 3.75], [9.986, 0.152, 10.262], [0.263, 0.704, 2.761], [3.279, 0.873, 2.519], [7.216, 2.15, 6.934], [8.729, 1.858, 0.694], [2.059, 7.371, 4.963], [0.834, 6.64, 2.457], [5.423, 6.38, 1.073], [1.492, 0.683, 0.265], [3.744, 6.388, 2.772], [8.068, 3.049, 3.576], [6.636, 10.615, 6.113], [0.938, 2.029, 4.802], [7.311, 7.763, 10.183], [0.838, 5.743, 9.885], [5.946, 2.125, 9.51], [2.084, 4.735, 1.622], [5.347, 3.327, 5.01], [2.124, 1.707, 8.67], [3.814, 3.75, 10.189], [4.734, 0.68, 7.909], [7.429, 7.155, 7.368], [5.814, 1.178, 3.927], [1.717, 9.587, 8.367], [9.19, 5.606, 0.174], [1.105, 3.843, 7.386], [10.245, 8.728, 3.824], [4.492, 8.961, 10.277], [8.391, 3.588, 9.224], [4.078, 0.696, 10.367], [9.122, 0.869, 5.14], [6.27, 1.824, 1.474], [7.487, 7.235, 2.206], [0.25, 3.145, 10.588], [9.46, 8.734, 1.006], [10.501, 3.054, 2.357], [2.048, 9.499, 2.787], [10.127, 0.954, 7.765]], "Ta": [[8.527, 9.333, 10.201], [3.802, 5.06, 0.979], [8.268, 0.663, 7.038], [5.332, 5.201, 5.625], [5.553, 10.389, 9.427], [7.299, 2.795, 10.673], [8.424, 5.113, 4.399], [0.815, 0.386, 8.971], [9.795, 2.36, 4.1], [3.953, 2.287, 9.002], [2.176, 5.992, 3.785], [2.024, 0.545, 3.933], [10.599, 1.553, 1.006], [7.445, 6.19, 0.659]], "Zr": [[7.43, 5.166, 7.983], [3.193, 10.018, 1.074], [10.568, 4.315, 8.859], [5.224, 1.474, 5.939], [6.179, 8.612, 6.199], [5.604, 7.436, 2.941], [2.242, 3.359, 5.841], [0.04, 4.914, 1.373], [9.516, 7.532, 7.043]]}}, "run_times": ["melt and quench on the learned potential PET-MAD-S 1.6 (with VASP's single points, to correct its pressure), 6 runs (97 to 104 atoms): 4,210 to 5,833 s each on 4 vCPUs (Intel Xeon).", "r²SCAN+rVV10 relaxation in VASP, 6 runs (97 to 104 atoms): 394 to 1,494 s each on 16 vCPUs (AMD EPYC, Intel Xeon).", "r²SCAN response to a field in VASP, 4 runs (97 to 104 atoms): 1,413 to 1,830 s each on 16 vCPUs (AMD EPYC, Intel Xeon).", "r²SCAN+rVV10 force constants in VASP, 4 runs (97 to 104 atoms): 491 to 593 s each on 16 vCPUs (AMD EPYC).", "r²SCAN+rVV10 elastic constants in VASP, 6 runs (97 to 104 atoms): 742 to 1,166 s each on 16 vCPUs (AMD EPYC, Intel Xeon).", "HSE06 levels in VASP, 4 runs (97 to 104 atoms): 199 to 462 s each on 16 vCPUs (AMD EPYC, Intel Xeon).", "r²SCAN optical spectrum in VASP, 4 runs (97 to 104 atoms): 462 to 603 s each on 16 vCPUs (AMD EPYC, Intel Xeon)."]}